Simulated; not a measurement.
{"formula": "EuAgSeF", "space_group": "P4/nmm", "property": "plasma frequency and Fermi velocity", "method": {"name": "r²SCAN", "program": "The DFT code and BoltzTraP2 26.3.1", "known_error": "In our tests on 28 metals, its plasma frequencies missed the measured ones by 13% in the median and were mostly too high, most of all in the magnets Fe and FeSn, at 1.7 and 2.6 times the measured."}, "notes": ["BoltzTraP2 interpolated the bands from 312 irreducible k-points. The sums over the Fermi surface are at 300 K, without spin–orbit coupling. The plasma frequency is Drude's, unscreened. All electrons are taken to have one mean free path λ, which isn't calculated. Correlations that make electrons heavier are left out.", "r²SCAN puts europium's filled 4f states too high, so the real crystal may be a semiconductor, with no Fermi surface.", "These are the figures of the magnetic order that is given, and can change much with that order.", "The remaining notes are on the crystal's structure and ground state.", "r²SCAN can make the volume of a compound of divalent Eu 5% too small.", "r²SCAN can choose the wrong magnetic order in a metal."], "caution": "Some of these results are doubtful; see the notes after them.", "values": {"plasma_frequency_eV": 0.72, "rms_fermi_velocity_1e5_m_per_s": 1.4, "resistivity_times_mean_free_path_1e-16_ohm_m2": 296, "lowest_plasma_frequency_eV": 0.61, "highest_plasma_frequency_eV": 0.77, "resistivity_times_mean_free_path_along_best_axis_1e-16_ohm_m2": 252, "resistivity_times_mean_free_path_along_worst_axis_1e-16_ohm_m2": 453, "spin_polarisation_of_current_percent": 15}, "structure": {"origin_choice": 2, "cell": {"a": 4.114, "c": 9.318}, "sites": [["Ag", "2a", 0.75, 0.25, 0], ["Eu", "2c", 0.25, 0.25, 0.3475], ["Se", "2c", 0.25, 0.25, 0.7974], ["F", "2b", 0.75, 0.25, 0.5]], "relaxed_in": "r²SCAN", "starting_structure": "a measured one from the Crystallography Open Database"}, "ground_state": {"method": "r²SCAN", "program": "dft", "energy_above_hull_meV_per_atom": 16, "magnetic_order": "ferromagnetic", "kind_of_order_is_decided_in_this_method": false}, "notes_on_the_results": {"notes": ["The plasma frequency is 0.77 eV in the ab plane and 0.61 along c, with a root mean square of 0.72.", "The resistivity times λ is 252 × 10⁻¹⁶ Ω m² in the ab plane and 453 along c, with a harmonic mean of 296.", "The mean plasma frequency is 0.55 eV for the majority spin and 0.47 eV for the minority spin, which add in squares. In these sums the two spins have 0.19 and 0.01 states per eV and atom, with root-mean-square velocities of 1.09 and 4.20 × 10⁵ m/s. With one relaxation time, the current's spin polarisation is 15%, in favour of the majority spin.", "In this method it has few carriers, whose number rests on a slight overlap of the bands, so these figures are only rough.", "The remaining notes are on the crystal's structure and ground state.", "Going by its formulas, the lowest mixture of competing phases holds more trivalent Eu than the crystal does. r²SCAN binds that ion too weakly, and so puts the crystal too low against that mixture.", "The magnetic order is undecided, since the lowest states are too close to rank with confidence.", "r²SCAN puts europium's filled 4f states too high, which often closes a gap, and then makes its magnetic order unreliable. In that functional the crystal's electrons nearly fill whole bands, so the real one may well be a semiconductor."]}, "run_times": {"this_property": ["r²SCAN single point with band energies, 5 runs (8 atoms, 576 k-points, spin-polarised): from 20 s (bands at 60 k-points) to 37 s (bands at 320 k-points) on 16 vCPUs (AMD EPYC), summing to 2.2 min.", "BoltzTraP2, band interpolation and Boltzmann transport, 3 runs (8 atoms, 16 bands): from 6 s (60 irreducible k-points) to 7 s (312 irreducible k-points) on 4 vCPUs (AMD EPYC), summing to 19 s.", "Together these used 36 vCPU-minutes."]}}